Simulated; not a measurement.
{"formula": "Na2UMoO6", "space_group": "P2_1/c", "property": "band gap", "method": {"name": "HSE06, without phonons or spin–orbit coupling", "program": "dft", "known_error": "In our one test on a magnet of a 4d or 5d metal HSE06's gap was about 2 eV wider than the measured one, and in 44 magnetic insulators of 3d metals it missed by 0.7 eV on average."}, "notes": ["The least direct gap is taken within one spin.", "Spin–orbit coupling, which is left out, may narrow this gap, as it does those of UO₃'s forms by 0.4 to 1.0 eV (Wei et al., 2025).", "Without it, HSE06's gaps for four of those are 0.3 to 1.3 eV wider than the measured ones.", "HSE06 with spin–orbit coupling isn't set up here for magnets.", "An atomic sphere holds only a third to three quarters of a 4d or 5d ion's spin.", "Coordinates of k are in the reciprocal axes of the conventional cell.", "The remaining notes are on the crystal's structure and ground state.", "The gap in r²SCAN+U may be too narrow, but a U on Mo or W can also open a gap in a crystal that is really a metal.", "r²SCAN+U can choose the wrong magnetic order, or give one to a crystal that really has none."], "caution": "Some of these results are doubtful; see the notes after them.", "structure": {"cell": {"a": 5.595, "b": 5.681, "c": 9.727, "beta": 124.94}, "sites": [["Na", "4e", 0.2425, 0.0348, 0.7499], ["U", "2a", 0, 0, 0], ["Mo", "2d", 0.5, 0, 0.5], ["O", "4e", 0.154, 0.2095, 0.4542], ["O", "4e", 0.2577, 0.7132, 0.4538], ["O", "4e", 0.3439, 0.0258, 0.2574]], "relaxed_in": "r²SCAN+U (U = 1 eV on uranium and 2.7 eV on Mo)", "starting_structure": "a calculated one from the Alexandria database"}, "values": {"band_gap_eV": 0.71, "gap_type": "indirect", "valence_top_at": "zone-boundary point k = (0.5, 0.5, −0.5)", "conduction_bottom_at": "zone-boundary point k = (0.5, 0, 0)", "least_direct_gap_eV": 1.13, "least_direct_gap_at": "zone-boundary point k = (0.5, 0.5, 0)", "band_gap_with_spin_orbit_eV": null, "sizes_of_the_largest_moments_within_atomic_spheres_μB": {"Mo": 1.02, "U": 0.18}}, "ground_state": {"method": "r²SCAN+U", "program": "dft", "energy_above_hull_meV_per_atom": 81, "band_gap_eV": 0.51, "band_gap_with_spin_orbit_eV": 0.45, "magnetic_order": "ferromagnetic"}, "notes_on_the_results": {"notes": ["Both edges belong to the majority spin.", "HSE06 can hold up moments and open a false gap in a compound of a 4d or 5d metal that is really a metal, as many ruthenates and molybdates are.", "The remaining notes are on the crystal's structure and ground state.", "The gap depends on the magnetic order: on the k-points of the final runs in r²SCAN+U, an order with opposed spins at +3.1 meV per Mo has a gap about 0.5 eV wider than the given order's."]}, "run_times": {"this_property": ["HSE06 single point with band energies, 2 runs (20 atoms, 36 k-points, bands at 8 k-points, spin-polarised): 4.8 to 5.4 min each on 16 vCPUs.", "PBEsol+U single point, 2 runs (20 atoms, 12 k-points, spin-polarised): 22 to 28 s each on 4 vCPUs (Intel Xeon).", "PBEsol+U search for the lowest filling of the orbitals (20 atoms, 12 k-points, spin-polarised, light settings): 2.5 min on 4 vCPUs (Intel Xeon).", "Together these used 2.9 vCPU-hours."]}}